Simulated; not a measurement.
{"material": "amorphous SiO₂/largely crystalline HfO₂ with an oxide layer of 75% Ti and 25% V", "family": "dipole layers between amorphous silica and largely crystalline hafnia", "design": {"dopant": "V", "codopant": "Ti", "share": 75}, "added_cations_1e14_per_cm2": {"Ti": 5.44, "V": 1.81}, "method": "Learned potentials made this structure. NEP89 quenched the two films, and PET-MAD relaxed them, and then, with every mass set to 25 u, melted the middle of the stack at 5000 K, held it at 3200 K for 4.5 ps, cooled it to 1400 K in 9 ps and then to 100 K, and relaxed it. r²SCAN at 500 eV (PAW, Γ point, dipole correction) then relaxed it for up to 12 steps, towards 0.12 eV/Å. Atoms tagged 0 stayed where the potentials put them, and those tagged 2 moved as one body. The undoped stacks' and crystalline oxides' values were calculated beforehand in the DFT code, with the same PAW files. A threshold shift is the vacuum step of a blank, which is the same stack with a layer of HfO₂, less this stack's.", "check_against_measurements": "This method missed its check: for six elements, differences between mean shifts were 0.32 V off, where 0.25 was allowed and predicting no change gives 0.44. That supports a large change's direction, and not its size. The other quantities are unchecked. Measured with Ti alone, in other stacks: about +0.25 V for 1 nm of its oxide (Maeng et al., Applied Physics Letters 96, 082905, 2010). No measured shift was compared for V.", "limits": "There is no silicon channel, gate metal or fixed charge, and the layer was put at the interface by hand. The potentials have no explicit long-range electrostatics. PET-MAD's energies favour large dipoles more than r²SCAN's do, so it probably exaggerates differences between layers. The slab's free faces can set its gap. The melt's height is fixed by an assumed volume for each oxide, which the added thickness mostly repeats.", "note": "This is one small glass. Its step scatters from glass to glass by 0.6 to 1.2 V, depending on the layer, so only the mean of many is a prediction. A state's shares are as the DFT code divides it among the atoms, and another division would give other shares.", "zero_of_the_shifts": "The blank only adds HfO₂ to HfO₂, which should shift nothing, yet its vacuum step lies 0.26 ± 0.05 V from that of the stack with no layer, for an unknown cause. So the zero of these shifts is unsure by about that much, and those from the blank were mostly more negative than the measured ones. This layer's mean shift is negative from the blank and positive from the stack with no layer, so the calculation doesn't show which way it moves a threshold.", "threshold_shift_of_all_cells_V": {"mean": -0.18, "standard_error": 0.066, "cells": 126, "mean_from_the_stack_with_no_layer": 0.095}, "r2SCAN": {"vacuum_step_hafnia_less_silica_eV": -1.499, "slab_gap_eV": 2.089, "highest_filled_state_shares": {"O": 0.94, "Si": 0.02, "Hf": 0.03, "Ti": 0.01, "V": 0.0}, "lowest_empty_state_shares": {"O": 0.25, "Si": 0.0, "Hf": 0.02, "Ti": 0.02, "V": 0.71}, "threshold_shift_V": -0.094, "largest_force_left_eV_per_angstrom": 0.085, "dopants": {"Ti": {"effective_coordination_number": 4.46, "oxygen_bond_angstrom": 1.872, "share_of_its_oxygens_on_Si": 0.32, "share_of_its_oxygens_on_Hf": 0.64}, "V": {"effective_coordination_number": 3.7, "oxygen_bond_angstrom": 1.724, "share_of_its_oxygens_on_Si": 0.0, "share_of_its_oxygens_on_Hf": 0.57}}, "Si_O_Si_bridges": 43, "oxygens_on_one_Si": 10, "O_O_bonds": 0}, "structure_from_the_learned_potentials": {"cell_angstrom": [10.5, 10.5, 29.0], "elements": "O O O Si O O Si O O Si Si Si O O Si Si O Si O Si O Si Si Si O O Si O Si O O O Si Si O O Si O O Si O O Si O O O O O O O O O O Si O Si Si O O Si O O O O O O O O Si O O O O O O O Hf Hf Hf Hf Hf Hf O Hf O Hf O O O O Hf O Hf O O O Hf O O Hf O O O O O O Hf Hf O O O O Hf Hf O O O O O O O O O O Hf O O O O O Hf Hf Hf Hf O Hf O Hf O O O O O Hf Ti Ti O O O Ti Ti O Ti O O O O O O Ti O O O O O V V O O", "tags": "1001000010000011101111011111001000101000010000101111001100011000011101012112222121111112122211222211221111112121212121112122212122112222121212211111111111111111111111111", "positions_angstrom": [[0.919, 2.367, 11.463], [1.394, 6.51, 7.327], [8.62, 4.161, 5.07], [0.327, 6.753, 10.859], [8.257, 10.079, 8.609], [5.277, 7.773, 5.541], [3.845, 8.242, 6.109], [9.301, 0.424, 6.508], [5.547, 8.128, 10.067], [4.896, 7.31, 8.82], [1.675, 0.043, 8.695], [8.517, 4.153, 8.198], [9.757, 8.275, 7.241], [2.667, 0.768, 7.658], [8.339, 10.305, 10.243], [9.768, 3.018, 14.055], [8.094, 3.643, 11.344], [6.628, 7.547, 6.395], [4.176, 6.062, 9.608], [3.505, 0.89, 10.921], [4.147, 1.888, 9.831], [6.703, 7.88, 11.211], [4.367, 3.67, 6.112], [4.337, 8.75, 12.248], [9.792, 0.231, 10.835], [9.764, 5.727, 11.511], [8.319, 5.212, 11.002], [8.685, 4.205, 13.928], [2.022, 5.938, 5.944], [6.277, 7.185, 7.962], [7.931, 8.881, 10.926], [3.202, 4.806, 5.978], [3.911, 0.792, 6.648], [8.727, 9.536, 7.159], [6.439, 2.866, 9.447], [3.847, 7.892, 7.713], [0.027, 1.096, 11.998], [3.892, 2.138, 5.69], [4.679, 3.568, 7.702], [0.535, 7.675, 8.047], [0.061, 2.708, 6.238], [6.129, 3.636, 14.996], [7.195, 4.681, 5.74], [7.486, 8.92, 6.327], [1.434, 8.998, 8.291], [0.747, 5.16, 5.228], [10.254, 10.25, 16.773], [3.81, 9.864, 5.867], [10.306, 7.295, 9.44], [9.488, 1.739, 13.083], [5.864, 8.306, 12.548], [3.26, 1.771, 12.264], [7.202, 4.192, 7.278], [10.064, 4.243, 5.889], [7.198, 6.34, 11.392], [3.213, 6.015, 10.939], [5.148, 2.332, 8.63], [7.341, 6.294, 5.679], [0.371, 0.977, 8.494], [6.956, 2.543, 10.965], [2.202, 0.193, 10.212], [2.702, 7.331, 5.355], [9.688, 4.899, 7.34], [8.979, 2.593, 8.314], [5.714, 4.137, 5.262], [1.693, 6.023, 10.424], [3.207, 4.658, 11.841], [8.311, 5.159, 9.401], [9.943, 1.676, 7.362], [3.465, 7.431, 11.764], [5.21, 1.019, 7.643], [4.376, 10.087, 11.326], [9.989, 0.802, 23.93], [1.709, 9.158, 18.568], [4.608, 1.444, 18.85], [1.24, 3.195, 21.914], [2.992, 4.612, 22.396], [1.239, 1.95, 23.502], [8.245, 7.194, 23.506], [1.045, 3.264, 19.691], [6.492, 4.613, 22.395], [10.174, 1.601, 17.437], [3.001, 6.721, 17.204], [8.322, 3.002, 19.704], [2.655, 4.117, 17.148], [9.777, 5.512, 18.041], [3.429, 9.207, 13.549], [8.251, 8.444, 21.923], [9.306, 2.586, 15.644], [1.241, 5.723, 22.115], [9.992, 9.858, 22.408], [1.243, 8.444, 21.922], [3.094, 0.164, 18.346], [8.392, 6.482, 19.193], [9.995, 8.491, 23.885], [2.991, 8.493, 23.878], [8.241, 1.947, 23.5], [2.989, 3.245, 23.871], [5.306, 1.007, 14.087], [4.432, 10.231, 15.307], [9.99, 3.243, 23.876], [4.74, 0.474, 22.112], [9.954, 8.936, 20.208], [8.172, 1.565, 18.012], [6.572, 9.769, 20.285], [1.274, 2.003, 15.923], [6.548, 0.491, 18.579], [7.929, 4.144, 15.761], [4.743, 5.727, 22.107], [3.333, 9.78, 20.296], [6.488, 3.244, 23.866], [4.746, 4.915, 18.593], [2.989, 9.861, 22.405], [8.056, 8.356, 19.803], [2.996, 6.05, 23.924], [7.821, 4.261, 18.045], [8.243, 0.471, 22.116], [0.018, 3.615, 17.891], [5.785, 0.027, 16.761], [2.986, 3.846, 20.206], [2.99, 0.804, 23.927], [6.117, 7.22, 19.857], [1.238, 0.472, 22.117], [4.738, 3.2, 21.912], [6.49, 9.862, 22.404], [6.639, 1.984, 20.03], [6.492, 6.05, 23.923], [0.936, 0.047, 12.87], [8.246, 3.195, 21.914], [8.243, 5.724, 22.112], [1.107, 7.777, 19.746], [4.9, 3.201, 19.838], [4.739, 1.95, 23.496], [4.744, 7.197, 23.502], [9.991, 6.048, 23.928], [9.992, 4.61, 22.4], [0.782, 3.566, 13.78], [1.242, 7.195, 23.507], [3.14, 7.032, 19.876], [6.494, 8.492, 23.876], [0.095, 7.407, 17.93], [4.742, 8.449, 21.92], [6.488, 0.804, 23.925], [0.948, 8.777, 16.658], [6.013, 8.401, 17.033], [1.503, 8.877, 13.188], [4.67, 8.929, 18.281], [2.734, 9.849, 16.419], [9.103, 5.66, 16.238], [6.601, 5.748, 18.777], [4.477, 8.238, 20.003], [6.373, 6.586, 17.178], [2.147, 3.26, 12.537], [5.856, 2.813, 12.104], [5.348, 8.467, 15.4], [6.543, 4.452, 20.298], [1.332, 5.544, 19.016], [7.532, 9.13, 18.003], [7.377, 0.98, 10.826], [5.151, 2.722, 13.773], [0.947, 8.254, 14.725], [10.001, 1.861, 19.717], [3.798, 1.663, 16.37], [0.658, 7.923, 11.912], [1.695, 1.576, 18.547], [3.007, 5.502, 18.23], [2.692, 2.822, 15.921], [3.311, 3.276, 14.296], [9.872, 4.428, 20.272]]}, "structure_after_r2SCAN": {"cell_angstrom": [10.5, 10.5, 29.0], "elements": "O O O Si O O Si O O Si Si Si O O Si Si O Si O Si O Si Si Si O O Si O Si O O O Si Si O O Si O O Si O O Si O O O O O O O O O O Si O Si Si O O Si O O O O O O O O Si O O O O O O O Hf Hf Hf Hf Hf Hf O Hf O Hf O O O O Hf O Hf O O O Hf O O Hf O O O O O O Hf Hf O O O O Hf Hf O O O O O O O O O O Hf O O O O O Hf Hf Hf Hf O Hf O Hf O O O O O Hf Ti Ti O O O Ti Ti O Ti O O O O O O Ti O O O O O V V O O", "tags": "1001000010000011101111011111001000101000010000101111001100011000011101012112222121111112122211222211221111112121212121112122212122112222121212211111111111111111111111111", "positions_angstrom": [[0.933, 2.261, 11.522], [1.394, 6.51, 7.327], [8.62, 4.161, 5.07], [0.34, 6.672, 10.83], [8.257, 10.079, 8.609], [5.277, 7.773, 5.541], [3.845, 8.242, 6.109], [9.301, 0.424, 6.508], [5.548, 8.108, 10.078], [4.896, 7.31, 8.82], [1.675, 0.043, 8.695], [8.517, 4.153, 8.198], [9.757, 8.275, 7.241], [2.667, 0.768, 7.658], [8.355, 10.263, 10.242], [9.761, 2.844, 14.104], [8.074, 3.605, 11.362], [6.628, 7.547, 6.395], [4.192, 6.032, 9.59], [3.507, 0.85, 10.91], [4.141, 1.859, 9.824], [6.717, 7.841, 11.21], [4.367, 3.67, 6.112], [4.335, 8.669, 12.197], [9.819, 0.146, 10.838], [9.772, 5.652, 11.488], [8.309, 5.165, 11.006], [8.657, 4.01, 13.977], [2.022, 5.938, 5.944], [6.277, 7.185, 7.962], [7.941, 8.837, 10.916], [3.202, 4.806, 5.978], [3.911, 0.792, 6.648], [8.727, 9.536, 7.159], [6.43, 2.846, 9.468], [3.847, 7.892, 7.713], [0.047, 0.972, 12.03], [3.892, 2.138, 5.69], [4.679, 3.568, 7.702], [0.535, 7.675, 8.047], [0.061, 2.708, 6.238], [6.117, 3.323, 15.051], [7.195, 4.681, 5.74], [7.486, 8.92, 6.327], [1.434, 8.998, 8.291], [0.747, 5.16, 5.228], [10.369, 9.927, 16.808], [3.81, 9.864, 5.867], [10.312, 7.265, 9.434], [9.485, 1.587, 13.104], [5.863, 8.258, 12.537], [3.288, 1.702, 12.278], [7.202, 4.192, 7.278], [10.064, 4.243, 5.889], [7.202, 6.303, 11.406], [3.21, 5.927, 10.91], [5.148, 2.332, 8.63], [7.341, 6.294, 5.679], [0.371, 0.977, 8.494], [6.952, 2.49, 10.979], [2.189, 0.176, 10.214], [2.702, 7.331, 5.355], [9.688, 4.899, 7.34], [8.979, 2.593, 8.314], [5.714, 4.137, 5.262], [1.695, 5.936, 10.374], [3.184, 4.597, 11.859], [8.288, 5.139, 9.408], [9.943, 1.676, 7.362], [3.463, 7.348, 11.728], [5.21, 1.019, 7.643], [4.349, 10.021, 11.302], [10.125, 0.323, 23.927], [1.836, 8.798, 18.556], [4.72, 1.046, 18.862], [1.376, 2.716, 21.911], [3.128, 4.133, 22.392], [1.375, 1.47, 23.499], [8.381, 6.715, 23.502], [1.189, 2.879, 19.656], [6.628, 4.134, 22.392], [10.226, 1.3, 17.395], [3.11, 6.318, 17.215], [8.42, 2.592, 19.711], [2.786, 3.704, 17.288], [9.924, 5.151, 18.051], [3.457, 9.066, 13.538], [8.387, 7.964, 21.92], [9.306, 2.382, 15.676], [1.377, 5.244, 22.112], [10.128, 9.379, 22.405], [1.379, 7.965, 21.919], [3.196, -0.198, 18.316], [8.523, 6.085, 19.21], [10.131, 8.011, 23.881], [3.127, 8.013, 23.875], [8.377, 1.468, 23.497], [3.125, 2.766, 23.867], [5.347, 0.729, 14.059], [4.541, 9.915, 15.292], [10.126, 2.764, 23.872], [4.876, -0.005, 22.108], [10.098, 8.538, 20.22], [8.238, 1.192, 18.003], [6.677, 9.322, 20.276], [1.334, 1.722, 15.899], [6.658, 0.083, 18.574], [7.91, 3.971, 15.801], [4.879, 5.248, 22.104], [3.466, 9.348, 20.286], [6.624, 2.764, 23.863], [4.902, 4.531, 18.604], [3.125, 9.381, 22.401], [8.208, 7.956, 19.784], [3.132, 5.57, 23.92], [7.955, 3.877, 18.04], [8.379, -0.009, 22.113], [0.208, 3.277, 17.862], [5.881, -0.338, 16.761], [3.124, 3.487, 20.216], [3.126, 0.325, 23.923], [6.262, 6.803, 19.848], [1.374, -0.007, 22.114], [4.874, 2.721, 21.908], [6.626, 9.382, 22.4], [6.747, 1.553, 20.051], [6.628, 5.571, 23.919], [0.959, -0.073, 12.902], [8.382, 2.716, 21.911], [8.379, 5.244, 22.108], [1.269, 7.406, 19.737], [5.022, 2.791, 19.837], [4.875, 1.471, 23.493], [4.88, 6.717, 23.498], [10.127, 5.569, 23.924], [10.128, 4.131, 22.396], [0.773, 3.405, 13.846], [1.378, 6.716, 23.503], [3.309, 6.627, 19.846], [6.63, 8.013, 23.872], [0.223, 7.06, 17.936], [4.878, 7.97, 21.916], [6.624, 0.324, 23.921], [1.044, 8.452, 16.656], [6.132, 7.995, 16.988], [1.531, 8.743, 13.187], [4.802, 8.495, 18.241], [2.848, 9.496, 16.405], [9.23, 5.377, 16.279], [6.722, 5.352, 18.781], [4.635, 7.86, 19.988], [6.534, 6.161, 17.132], [2.146, 3.167, 12.59], [5.854, 2.68, 12.133], [5.429, 8.113, 15.377], [6.685, 4.019, 20.286], [1.456, 5.203, 19.053], [7.652, 8.733, 17.993], [7.403, 0.941, 10.819], [5.154, 2.458, 13.799], [0.987, 8.051, 14.696], [10.116, 1.48, 19.623], [3.877, 1.31, 16.356], [0.682, 7.822, 11.9], [1.832, 1.211, 18.535], [3.144, 5.148, 18.298], [2.774, 2.505, 15.966], [3.323, 3.07, 14.36], [9.994, 3.994, 20.265]]}, "run_times": ["melt and quench of 2 cells with the learned potential PET-MAD, 64 runs (169 atoms): 1,965 to 6,290 s each on 4 vCPUs (AMD EPYC, Intel Xeon).", "r²SCAN relaxation, 128 runs (169 atoms): 113 to 1,026 s each on 16 vCPUs (AMD EPYC, Intel Xeon).", "HSE06 single point, 4 runs (169 atoms): 698 to 1,092 s each on 16 vCPUs (AMD EPYC, Intel Xeon)."]}